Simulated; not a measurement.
{"material": "amorphous In₆₈Sn₁₄Ga₁₂Zn₆ oxide", "family": "amorphous oxide semiconductors", "design": {"base": "In", "second": "Ga", "second_percent": 12, "third": "Sn", "third_percent": 14, "fourth": "Zn", "fourth_percent": 6}, "nominal_atomic_percent": {"Ga": 4.72, "In": 26.77, "O": 60.63, "Sn": 5.51, "Zn": 2.36}, "method": "One cell of this glass, which learned potentials quenched from the melt and DFT then relaxed. One cell's values scatter about the glass's. Springs kept the hot anions from pairing. So fast a quench leaves more disorder than a real glass has, and the composition may really crystallise or unmix. VASP then calculated the cells in r²SCAN+rVV10 at one k-point, without spin. A cell counts as relaxed if no force is over 0.15 eV/Å. A learned potential proposes how the ions follow a strain or a field, and directions in which it slides are pinned. That can leave one cell's modulus a fifth too high. The moduli are Voigt's averages, an upper bound. Neighbours are counted within 1.32 times the cation's usual distance to its three nearest anions, and their means are over the cations. The mean bond length averages each kind of bond's median. The formation energy is from the elements' crystals and molecules, whose runs had their own cutoff and k-meshes, with no correction. The electrons' responses are plain r²SCAN's. ε∞ is from our DFT code, by perturbation theory on a 3×3×3 mesh, with the cells as VASP had relaxed them. The ions' part of κ is VASP's, with Born charges from a finite field at one k-point. The spectrum is VASP's, of independent electrons on a 3×3×3 mesh, with the empty bands raised by HSE06's shift. Tauc's line is fitted where α is 30,000 to 200,000 per cm, and no gap is given where it ends well below the cells' lowest transitions. The index is at 633 nm, from our DFT code's ε∞, with that spectrum's dispersion.", "check_against_measurements": {"summary": "Against measurements on dense films and bulk glasses of oxides and oxynitrides, this method's mean error, and its root-mean-square error in a change, were: density 1% low and 5% (45 cases); Young's modulus 18% low and 21% (29 cases); index 1% high and 3% (34 cases); dielectric constant κ 3% low and 37% (76 cases); Tauc gap 13% low and 23% (31 cases, and 1 with no value). Over amorphous materials of all sorts, they were 1% high and 2% for 50 bond lengths, and 1% high and 13% for 53 coordination numbers. No formation energy or thermal conductivity was compared. Those cases had ε∞ from VASP's finite field at one k-point, so the index and κ with our DFT code's ε∞ haven't been compared with measurements.", "properties": {"density": {"bar": "met", "least_change_taken_as_resolved": "12%"}, "Young's modulus": {"bar": "missed, with an error in a change of 21% (23% among films), against a bar of 11% and 64% for predicting no change", "least_change_taken_as_resolved": "26%"}, "refractive index": {"bar": "missed, with an error in a change of 4.1% among films, against a bar of 3.5% and 19% for predicting no change", "least_change_taken_as_resolved": "7%"}, "dielectric constant κ": {"bar": "missed, with an error in a change of 37% (45% among films), against a bar of 15% and 90% for predicting no change", "least_change_taken_as_resolved": "57%"}, "mean bond length": {"bar": "missed, with an error in a change of 2.7% among films, against a bar of 2% and 22% for predicting no change", "least_change_taken_as_resolved": "4%"}, "mean coordination number": {"bar": "missed, with an error in a change of 13% (15% among films), against a bar of 10% and 69% for predicting no change", "least_change_taken_as_resolved": "17%"}}}, "atoms_in_the_cell": {"Ga": 5, "In": 27, "O": 60, "Sn": 5, "Zn": 2}, "density_g_per_cm3": 6.568, "youngs_modulus_gpa": 106.357, "mean_coordination": 5.513, "mean_bond_length_angstrom": 2.117, "formation_energy_ev_per_atom": -1.793, "static_dielectric_constant": 13.99, "refractive_index": 2.151, "bulk_modulus_gpa": 95.429, "shear_modulus_gpa": 40.463, "electronic_dielectric_constant": 4.35, "hse06_gap_between_levels_at_gamma_ev": 2.3, "failures": [], "structure_from_the_learned_potential": {"cubic_cell_side_angstrom": 10.94, "positions_angstrom": {"Ga": [[5.06, 2.063, 8.597], [7.907, 10.825, 9.285], [4.835, 3.407, 1.292], [0.983, 9.933, 3.616], [7.676, 8.755, 0.729]], "In": [[9.314, 8.647, 5.113], [8.07, 2.413, 6.844], [1.942, 2.527, 7.763], [10.607, 5.766, 3.739], [7.169, 5.798, 1.746], [3.303, 8.89, 1.418], [4.745, 0.611, 3.721], [2.263, 5.749, 8.668], [0.053, 1.772, 4.355], [6.375, 10.615, 6.648], [10.027, 5.786, 10.681], [9.965, 0.569, 0.443], [10.777, 0.143, 7.627], [2.861, 10.901, 6.284], [5.568, 0.498, 0.382], [4.868, 3.355, 5.868], [9.871, 8.36, 8.953], [3.45, 10.024, 9.168], [8.123, 2.912, 3.279], [7.213, 5.486, 8.362], [8.375, 10.747, 3.082], [2.173, 5.315, 0.93], [6.04, 8.673, 3.934], [2.386, 1.433, 1.415], [1.513, 8.064, 6.539], [10.381, 5.605, 7.013], [5.129, 6.803, 10.472]], "O": [[3.489, 10.887, 0.304], [0.07, 7.716, 10.595], [6.842, 5.25, 10.549], [6.068, 5.635, 6.485], [2.016, 9.429, 5.043], [1.336, 4.43, 7.227], [8.024, 8.747, 3.496], [8.278, 0.347, 7.483], [0.601, 7.007, 8.106], [6.586, 0.005, 4.477], [1.093, 1.212, 6.205], [4.44, 9.662, 2.967], [10.707, 7.958, 3.562], [6.928, 3.367, 1.606], [10.905, 2.143, 8.409], [0.287, 5.975, 1.705], [3.391, 1.062, 8.366], [6.747, 8.596, 6.063], [5.932, 7.155, 8.603], [6.615, 3.59, 4.691], [5.917, 0.24, 9.217], [4.717, 1.668, 2.014], [3.022, 6.873, 2.227], [3.652, 4.579, 4.642], [5.048, 5.138, 1.859], [9.415, 9.694, 1.325], [0.853, 6.317, 5.424], [3.978, 3.489, 7.779], [3.818, 1.525, 5.26], [7.151, 3.344, 8.601], [10.25, 10.519, 4.281], [9.348, 3.834, 10.869], [9.103, 6.603, 5.462], [0.737, 1.603, 0.233], [9.972, 10.481, 9.461], [8.105, 1.262, 10.559], [2.944, 3.442, 1.354], [4.392, 7.587, 4.861], [8.632, 4.433, 6.65], [9.12, 6.285, 8.746], [8.63, 4.968, 3.311], [1.62, 0.784, 3.249], [6.395, 6.429, 3.703], [8.976, 2.01, 5.0], [3.533, 5.534, 10.277], [5.377, 2.568, 10.515], [3.233, 7.042, 7.333], [5.986, 1.768, 6.902], [0.933, 4.787, 10.138], [0.478, 3.827, 4.192], [1.753, 9.871, 7.866], [6.889, 10.35, 1.484], [8.779, 7.09, 1.075], [4.495, 9.651, 7.136], [9.372, 1.496, 2.358], [6.156, 7.671, 1.13], [10.207, 9.093, 6.927], [7.872, 9.028, 9.819], [1.306, 9.36, 1.858], [3.706, 8.383, 10.385]], "Sn": [[4.333, 6.065, 3.525], [5.094, 7.551, 6.813], [7.533, 5.392, 5.094], [10.65, 8.08, 1.571], [7.464, 3.223, 10.585]], "Zn": [[0.038, 3.041, 10.096], [1.863, 4.629, 5.314]]}}, "structure_relaxed_by_dft": {"cubic_cell_side_angstrom": 10.908, "positions_angstrom": {"Ga": [[5.034, 2.074, 8.57], [7.886, 10.768, 9.263], [4.802, 3.402, 1.275], [0.959, 9.868, 3.611], [7.658, 8.723, 0.758]], "In": [[9.253, 8.624, 5.106], [8.095, 2.402, 6.865], [1.904, 2.512, 7.753], [10.578, 5.754, 3.733], [7.153, 5.777, 1.758], [3.296, 8.863, 1.399], [4.715, 0.621, 3.713], [2.283, 5.717, 8.638], [0.05, 1.769, 4.333], [6.363, 10.598, 6.619], [9.99, 5.761, 10.651], [9.947, 0.564, 0.436], [10.717, 0.137, 7.588], [2.844, 10.88, 6.257], [5.563, 0.495, 0.378], [4.864, 3.361, 5.855], [9.847, 8.324, 8.925], [3.451, 9.994, 9.131], [8.095, 2.898, 3.275], [7.189, 5.469, 8.337], [8.359, 10.725, 3.077], [2.158, 5.295, 0.927], [6.023, 8.658, 3.893], [2.38, 1.405, 1.411], [1.51, 8.041, 6.525], [10.355, 5.579, 6.998], [5.125, 6.781, 10.449]], "O": [[3.49, 10.845, 0.291], [0.074, 7.686, 10.562], [6.838, 5.242, 10.53], [6.038, 5.61, 6.46], [2.024, 9.394, 5.027], [1.319, 4.406, 7.208], [8.006, 8.706, 3.452], [8.27, 0.331, 7.455], [0.61, 6.976, 8.092], [6.569, 0.014, 4.454], [1.079, 1.218, 6.186], [4.411, 9.645, 2.955], [10.698, 7.968, 3.563], [6.897, 3.345, 1.61], [10.785, 2.152, 8.348], [0.285, 5.959, 1.709], [3.368, 1.074, 8.349], [6.761, 8.575, 6.034], [5.925, 7.144, 8.576], [6.582, 3.59, 4.645], [5.896, 0.219, 9.176], [4.699, 1.663, 2.001], [2.994, 6.861, 2.223], [3.647, 4.567, 4.618], [5.026, 5.134, 1.849], [9.396, 9.671, 1.332], [0.859, 6.302, 5.406], [3.956, 3.51, 7.757], [3.803, 1.545, 5.251], [7.154, 3.336, 8.588], [10.202, 10.499, 4.295], [9.329, 3.809, 10.863], [9.08, 6.583, 5.446], [0.766, 1.567, 0.18], [9.939, 10.438, 9.437], [8.07, 1.25, 10.539], [2.908, 3.421, 1.343], [4.38, 7.582, 4.845], [8.603, 4.422, 6.627], [9.09, 6.258, 8.723], [8.612, 4.95, 3.295], [1.607, 0.77, 3.241], [6.378, 6.415, 3.698], [8.951, 2.009, 4.999], [3.538, 5.499, 10.257], [5.356, 2.566, 10.473], [3.238, 7.022, 7.312], [5.988, 1.783, 6.885], [0.927, 4.769, 10.099], [0.464, 3.819, 4.199], [1.741, 9.85, 7.845], [6.873, 10.328, 1.5], [8.753, 7.064, 1.085], [4.491, 9.633, 7.096], [9.374, 1.509, 2.351], [6.116, 7.659, 1.166], [10.177, 9.054, 6.904], [7.839, 8.973, 9.804], [1.299, 9.346, 1.825], [3.687, 8.337, 10.335]], "Sn": [[4.314, 6.063, 3.512], [5.093, 7.539, 6.786], [7.511, 5.375, 5.075], [10.624, 8.056, 1.566], [7.448, 3.21, 10.566]], "Zn": [[0.043, 3.024, 10.057], [1.871, 4.616, 5.305]]}}, "run_times": ["r²SCAN response to a field in our DFT code, 4 runs (97 to 102 atoms): 30 to 40 s each on one H100."]}